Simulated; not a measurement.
{"defect": "interstitial O", "place": "1.3 Å from the electrode's outer plane at interface 1", "stack": "monoclinic HfO₂(010) between Mo(110) electrodes with 5.6 more O per nm²", "series": ["Interstitial O, in a stack of monoclinic HfO₂(010) between Mo(110) electrodes with 5.6 more O per nm², by its depth", "Interstitial O at the interface, for monoclinic HfO₂ between electrodes, by the electrode", "Interstitials at interface 1, in a stack of monoclinic HfO₂(010) between Mo(110) electrodes with 5.6 more O per nm², by the element"], "model": "The clean cell has 255 atoms and an area of 107 Å², with sides of 10.6 and 10.2 Å. It repeats the electrode and the oxide with no vacuum, so it's a shorted capacitor with two interfaces, whose outer planes of metal are 21.5 Å apart. The electrode is 5 atomic planes of bcc Mo(110). It's strained by +2.5% and −1.0% in the plane, to fit the oxide, which has r²SCAN's lattice. The oxide has 6 O atoms beyond its formula for each interface. From interface 1 to 2, its planes of 8 cations have 14, 16, 16, 16, 16, 16, 16 and 14 O atoms before, between and after them. The learned potential PET-MAD annealed its faces from 2200 K, with springs that kept the electrode whole and the layers from mixing. r²SCAN took the lowest of 3 such stacks, tried 14 local disturbances on it (none of the last round lowered it by over 0.06 eV), and relaxed its atoms and period. It is one model, and a real interface has many structures.", "method": "Plane-wave PAW DFT in our DFT code, with waves that fade out about a cutoff of 510 eV and end at 561, a shifted 2×2×1 k-mesh and 0.2 eV of Gaussian smearing, extrapolated to none. The meta-GGA r²SCAN relaxed all the atoms. The screened hybrid HSE06, the meta-GGA LAK and the GGA PBEsol are single points on its structures. Each functional's last run had a search for lower electronic states, and a free spin unless a note says otherwise. A hybrid gives the oxide the widest gap of these, and is the least suited to the metal. The learned potential PET-MAD tried it in 14 voids of this region, and relaxed 29 more starts around the best. r²SCAN relaxed 5 of the resulting forms. Before r²SCAN's lowest form was chosen, another learned potential relaxed 64 distortions of the best so far, and r²SCAN relaxed 2 of the new forms that it gave. The lattice is the clean stack's. Every formation energy includes r²SCAN's step to a 4×4×1 mesh, which is +0.02 eV. The oxide's band edges are its bulk's in the same functional, lined up by the potential at its inner atoms. The cell is neutral, so any charge on the defect comes from the electrodes, whose Fermi level sets it. Every value is for this cell's 9.4 × 10¹³ defects per cm², with no correction to a lone defect. Inside the oxide that density favours smaller charges, lowers a positive defect's levels and raises a negative one's. No value has vibrations or temperature.", "known_errors": "Against 10 measured barriers for electrons, in stacks with stoichiometric interfaces, HSE06 was 1.34 eV off on average (42% of their size), mostly too low. That failed our check, as it did no better between like cases than predicting no change. Against 8 measured barriers for electrons, in stacks with oxidised interfaces, HSE06 was 0.80 eV off on average (25% of their size), mostly too low. That failed our check, as it did no better between like cases than predicting no change. A defect's shift of the barrier had the measured sign in 9 of 9 cases in HSE06, as a median over sites, though 7 of those medians were under 0.1 eV. No formation energy or size of a shift was checked. Where this model's barriers differ from a real gate's, a defect inside the oxide can take another charge there, and its energy differs by about its charge times that. In r²SCAN, doubling the cell's area (at one k-point) lowered the formation energies of charged defects inside the oxide by 0.07 to 0.21 eV in HfO₂ (four cases, averaging 3.5% of their mean size) and by 0.4 to 0.5 eV in SiO₂ (three, 23%). It moved two in amorphous Al₂O₃ by −0.1 and +0.7 eV, the second of which had rebuilt the small cell's glass, and two at an interface by up to 0.06 eV. A harder search, from other random starts, agreed within 0.02 eV in 22 of 23 sampled cases, and lowered one O vacancy in a glass by 1.4 eV (23%). Both used only PET-MAD. Further starts from another learned potential lowered 5 of 50 cases by over 0.1 eV, by a median of 0.4 eV (19%) and up to 4.8, and the method says whether this case had those. No search annealed, so a lower form can still be missed, above all in a glass.", "conventions": "A formation energy exchanges atoms with O₂ molecules. Edges and peaks count from the Fermi level, and the near atoms' places from the defect, with z rising through the oxide from interface 1 to 2. The barrier runs from the Fermi level to the oxide's conduction edge. The bands' shift fades towards a far electrode because the two are shorted. The barrier's shift follows that of the bands back to the nearer interface, and a positive one raises the electrode's effective work function. A peak is one in the density of Kohn–Sham states on the oxide's atoms near the defect, between −5 and +2.8 eV, and isn't a charge transition level. An orbital of both spins that lay wholly on those atoms would count as two states.", "formation_energy_eV": {"HSE06": -3.68, "LAK": -3.81, "r²SCAN": -3.9, "PBEsol": -3.78}, "electron_barrier_of_the_clean_interface_eV": {"HSE06": 1.72, "LAK": 1.47, "r²SCAN": 1.32, "PBEsol": 1.06}, "shift_of_that_barrier_eV": {"HSE06": 0.06, "LAK": 0.05, "r²SCAN": 0.05, "PBEsol": 0.04}, "agreement_of_the_functionals": {"formation_energy": "the same sign in all, with a spread of 0.22 eV, or 6% of its mean size", "shift_of_the_barrier": "the same sign in all, with a spread of 0.02 eV"}, "relaxed_structure": {"r²SCAN": {"bonds_angstrom": {"O256": {"Hf84": 1.97, "Mo71": 1.98, "Mo64": 2.08}}, "new_bonds_between_host_atoms_angstrom": {"Mo65–O79": 2.32}, "broken_bonds_angstrom": {"Mo67–O81": 3.08}, "largest_move_of_a_host_atom_angstrom": {"within 5 Å": 0.53, "beyond": 0.74}, "near_atoms_angstrom": {"O256": [0.0, 0.0, 0.0], "Hf84": [-1.11, 0.72, 1.45], "Mo71": [-0.13, -1.26, -1.52], "Mo64": [0.31, 1.56, -1.35], "O79": [0.13, 2.46, 0.51], "O248": [2.5, -0.6, 0.68], "O80": [-2.58, -0.6, 0.45], "O92": [-1.15, -1.12, 2.49], "Mo67": [2.59, -0.52, -1.41], "Mo68": [-2.68, 0.82, -1.28], "O78": [-2.42, 2.03, 0.42], "O77": [1.03, -3.07, 0.45], "O97": [0.13, 1.51, 2.96], "Mo75": [-2.82, -1.81, -1.37], "O247": [2.93, 2.05, 0.59], "Mo58": [-1.3, -0.14, -3.51], "Mo61": [2.81, 2.05, -1.39]}}}, "other_minima_without_the_electronic_search": {"r²SCAN": [{"eV_higher": 0.26, "bonded_to": "one Hf and one Mo"}, {"eV_higher": 0.85, "bonded_to": "three Mo and one Hf"}]}, "electrons": {"HSE06": {"oxide_edges_nearest_the_defect_in_the_clean_stack_eV": {"valence": -3.96, "conduction": 1.72}, "those_edges_as_the_layer_of_defects_shifts_them_eV": {"valence": -3.9, "conduction": 1.78}, "peaks_that_it_adds_in_that_gap": "none found", "bader_electrons_gained_by_the_electrode": -0.98, "bader_charges": {"O256": -1.24, "Hf84": 2.74, "Mo71": 0.4, "Mo64": 0.58}, "their_changes_from_the_clean_stack": {"Hf84": 0.12, "Mo71": 0.38, "Mo64": 0.27}, "spin_on_the_near_atoms_muB": 0.0, "shift_of_the_oxide's_bands_eV_by_distance_from_that_interface": {"4 Å": 0.07, "8 Å": 0.04, "11 Å": 0.03, "14 Å": 0.02, "17 Å": 0.01}}, "LAK": {"oxide_edges_nearest_the_defect_in_the_clean_stack_eV": {"valence": -3.34, "conduction": 1.47}, "those_edges_as_the_layer_of_defects_shifts_them_eV": {"valence": -3.28, "conduction": 1.52}, "peaks_that_it_adds_in_that_gap": "none found", "bader_electrons_gained_by_the_electrode": -0.99, "bader_charges": {"O256": -1.25, "Hf84": 2.75, "Mo71": 0.39, "Mo64": 0.58}, "their_changes_from_the_clean_stack": {"Hf84": 0.12, "Mo71": 0.38, "Mo64": 0.28}, "spin_on_the_near_atoms_muB": 0.0, "shift_of_the_oxide's_bands_eV_by_distance_from_that_interface": {"4 Å": 0.06, "8 Å": 0.04, "11 Å": 0.02, "14 Å": 0.02, "17 Å": 0.01}}, "r²SCAN": {"oxide_edges_nearest_the_defect_in_the_clean_stack_eV": {"valence": -3.26, "conduction": 1.32}, "those_edges_as_the_layer_of_defects_shifts_them_eV": {"valence": -3.21, "conduction": 1.37}, "peaks_that_it_adds_in_that_gap": "none found", "bader_electrons_gained_by_the_electrode": -0.95, "bader_charges": {"O256": -1.22, "Hf84": 2.69, "Mo71": 0.39, "Mo64": 0.58}, "their_changes_from_the_clean_stack": {"Hf84": 0.12, "Mo71": 0.38, "Mo64": 0.27}, "spin_on_the_near_atoms_muB": 0.0, "shift_of_the_oxide's_bands_eV_by_distance_from_that_interface": {"4 Å": 0.06, "8 Å": 0.03, "11 Å": 0.02, "14 Å": 0.02, "17 Å": 0.01}}, "PBEsol": {"oxide_edges_nearest_the_defect_in_the_clean_stack_eV": {"valence": -2.92, "conduction": 1.06}, "those_edges_as_the_layer_of_defects_shifts_them_eV": {"valence": -2.88, "conduction": 1.1}, "peaks_that_it_adds_in_that_gap": "none found", "bader_electrons_gained_by_the_electrode": -0.89, "bader_charges": {"O256": -1.16, "Hf84": 2.58, "Mo71": 0.38, "Mo64": 0.56}, "their_changes_from_the_clean_stack": {"Hf84": 0.12, "Mo71": 0.36, "Mo64": 0.26}, "spin_on_the_near_atoms_muB": 0.0, "shift_of_the_oxide's_bands_eV_by_distance_from_that_interface": {"4 Å": 0.04, "8 Å": 0.03, "11 Å": 0.02, "14 Å": 0.01, "17 Å": 0.01}}}, "in_a_second_code": {"about": "r²SCAN single points in VASP at 600 eV, on the same structures and 2×2×1 mesh, with and without spin, and with its own molecules' energies and our DFT code's step to the denser mesh.", "formation_energy_eV": -3.92, "shift_of_the_barrier_eV": 0.06}, "run_times": ["survey of an interstitial's places with the learned potential PET-MAD (256 atoms): 114 s on 16 vCPUs (Intel Xeon).", "search of the defect's forms with the learned potential PET-MAD (256 atoms): 417 s on 16 vCPUs (AMD EPYC).", "relaxation with r²SCAN in our DFT code, 9 runs (255 to 256 atoms): 154 to 526 s each on 16 vCPUs (AMD EPYC, Intel Xeon).", "single point with r²SCAN in our DFT code, 4 runs (255 to 256 atoms): 282 to 1,157 s each on 32 vCPUs (AMD EPYC).", "relaxations with a learned potential, and not DFT (256 atoms): 14 s on one shared H100.", "single point with HSE06 in our DFT code (255 atoms): 253 s on one H100.", "single point with HSE06 in our DFT code (256 atoms): 344 s on one H200.", "single point with LAK in our DFT code, 2 runs (255 to 256 atoms): 1,455 to 1,462 s each on 32 vCPUs (AMD EPYC).", "single point with PBEsol in our DFT code, 2 runs (255 to 256 atoms): 464 to 659 s each on 32 vCPUs (AMD EPYC)."]}